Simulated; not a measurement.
{"formula": "V6MnFe", "space_group": "Pm-3", "property": "plasma frequency and Fermi velocity", "method": {"name": "r²SCAN", "program": "The DFT code and BoltzTraP2 26.3.1", "known_error": "In our tests on 28 metals, its plasma frequencies missed the measured ones by 13% in the median and were mostly too high, most of all in the magnets Fe and FeSn, at 1.7 and 2.6 times the measured."}, "notes": ["BoltzTraP2 interpolated the bands from 121 irreducible k-points. The sums over the Fermi surface are at 300 K, without spin–orbit coupling. The plasma frequency is Drude's, unscreened. All electrons are taken to have one mean free path λ, which isn't calculated. Correlations that make electrons heavier are left out.", "These are the figures of the magnetic order that is given, and can change much with that order.", "The remaining notes are on the crystal's structure and ground state.", "r²SCAN puts the magnetic metals Cr, Fe and Co too low in energy beside many of their compounds, so one that has been made can seem unstable, most of all where that element is among its competing phases.", "r²SCAN can give a metal moments that are too large, or that the real one lacks, and can choose the wrong order."], "values": {"plasma_frequency_eV": 3.47, "rms_fermi_velocity_1e5_m_per_s": 2.8, "resistivity_times_mean_free_path_1e-16_ohm_m2": 12.5, "spin_polarisation_of_current_percent": 30}, "structure": {"cell": {"a": 4.684}, "sites": [["V", "6f", 0.2514, 0, 0.5], ["Mn", "1a", 0, 0, 0], ["Fe", "1b", 0.5, 0.5, 0.5]], "relaxed_in": "r²SCAN", "starting_structure": "a guess, made by putting other elements into another crystal's structure, and relaxing or resizing it with learned potentials"}, "ground_state": {"method": "r²SCAN", "program": "dft", "energy_above_hull_meV_per_atom": 41, "magnetic_order": "ferrimagnetic"}, "notes_on_the_results": {"notes": ["The mean plasma frequency is 2.80 eV for the majority spin and 2.05 eV for the minority spin, which add in squares. In these sums the two spins have 0.32 and 0.44 states per eV and atom, with root-mean-square velocities of 3.46 and 2.18 × 10⁵ m/s. With one relaxation time, the current's spin polarisation is 30%, in favour of the majority spin.", "The remaining notes are on the crystal's structure and ground state.", "Another structure of this formula, one from OQMD in space group P4/mmm, lies 8 meV per atom below the crystal."]}, "run_times": {"this_property": ["r²SCAN single point with band energies (8 atoms, 864 k-points, bands at 48 k-points, spin-polarised): 24 s on 4 vCPUs (Intel Xeon).", "r²SCAN single point with band energies, 2 runs (8 atoms, 864 k-points, spin-polarised): 5 s (bands at 121 k-points) and 9 s (bands at 320 k-points) on 16 vCPUs (AMD EPYC).", "BoltzTraP2, band interpolation and Boltzmann transport, 2 runs (8 atoms, 13 bands): 6 s (48 irreducible k-points) and 6 s (121 irreducible k-points) on 4 vCPUs (Intel Xeon).", "Together these used 6.1 vCPU-minutes."]}}